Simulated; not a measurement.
{"formula": "Sc6NiIn2", "space_group": "P-62m", "property": "magnetic moments under pressure", "method": {"name": "r²SCAN, from cells of slightly less and more volume with the shape and atoms relaxed, at 0 K", "program": "dft", "known_error": "In our tests of r²SCAN on three strongly magnetic metals, the net moment's fall with pressure was within 12% of the measured one in two of them, but three times too small in YFe₂, and in 29 crystals whose d ln m/d ln V was 1 or more, another meta-GGA found no magnetic order in half, and typically differed by a factor of two in the rest."}, "notes": ["The remaining notes are on the crystal's structure and ground state.", "r²SCAN can give a metal moments that are too large, or that the real one lacks, and can choose the wrong order."], "values": {"log_moment_slope_with_log_volume": -0.15, "hydrostatic_bulk_modulus_GPa": 72.4}, "structure": {"cell": {"a": 8.139, "c": 3.482}, "sites": [["Sc", "3f", 0.3924, 0, 0], ["Sc", "3g", 0.7618, 0, 0.5], ["Ni", "1a", 0, 0, 0], ["In", "2d", "1/3", "2/3", 0.5]], "relaxed_in": "r²SCAN", "starting_structure": "a calculated one from the Alexandria database"}, "ground_state": {"method": "r²SCAN", "program": "dft", "energy_above_hull_meV_per_atom": 11, "magnetic_order": "ferromagnetic"}, "notes_on_the_results": {"notes": ["With 2% less and more volume (steps of 0.02 in ln V), and the shape and atoms relaxed, in the same magnetic order, the pressure changes by +1.51 and −1.39 GPa, which is a bulk modulus of 72.4 GPa. Each 1% of volume changes a by 0.32% and c by 0.37%.", "The integral of the spin density's size, which is 0.44 μB per atom, changes by +0.29% when squeezed and by −0.30% when stretched, so d ln m/d ln V is −0.15. The net moment changes by +0.009 and −0.007 μB per formula unit."]}, "run_times": {"this_property": ["r²SCAN relaxation in a fixed cell, 5 runs (9 atoms, 504 k-points, spin-polarised): from 23 s (1 step) to 44 s (4 steps) on 16 vCPUs (AMD EPYC), summing to 2.7 min."]}}